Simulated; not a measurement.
{"formula": "RaCo2(PO4)2", "space_group": "R-3", "property": "magnetic ground state among collinear orders", "method": {"name": "r²SCAN+U (U = 2.3 eV on Co)", "program": "dft", "known_error": "On oxides and halides with a U in our tests, it told rightly whether a magnet has a net moment or is an antiferromagnet in 158 of 184, missed measured ordered moments by 0.3 μB on average, and gave an order to 10 of 11 that really have none."}, "notes": ["The moments are spins alone, and a site's is that within a sphere whose radius is about 0.4 of its atom's shortest bond.", "A label such as O2 counts that element's sites, in the structure's order.", "The values with spin–orbit coupling rest on a further run, with no atom moved and the spins started along c. All the others leave it out.", "Nearly all the compounds of Ra from which the hull is built are copies of like elements' compounds, so a missing competing phase is likelier than usual.", "In our tests on oxides, the gap in r²SCAN with a U missed measured ones by 0.5 eV on average, and was about as often too wide as too narrow."], "caution": "Some of these results are doubtful; see the notes after them.", "structure": {"cell": {"a": 4.878, "c": 23.94}, "sites": [["Ra", "3a", 0, 0, 0], ["Co", "6c", 0, 0, 0.1697], ["P", "6c", 0, 0, 0.4281], ["O", "6c", 0, 0, 0.3647], ["O", "18f", 0.0098, 0.3073, 0.5509]], "relaxed_in": "r²SCAN+U (U = 2.3 eV on Co)", "starting_structure": "a guess, made by putting other elements into another crystal's structure, with its cell estimated from like compounds, by learned potentials and a fit to DFT's volumes"}, "values": {"magnetic_order": "ferromagnetic", "kind_of_order_is_decided_in_this_method": false, "net_moment_μB_per_formula_unit": 6.0, "magnetisation_T": 0.43, "site_moments_μB": {"Co": 2.63, "O2": 0.06}, "with_spin_orbit": {"sizes_of_spin_moments_μB": {"Co": 2.63}, "net_spin_moment_μB_per_formula_unit": 5.99}, "without_it_on_the_same_k_points": {"sizes_of_spin_moments_μB": {"Co": 2.63}, "net_spin_moment_μB_per_formula_unit": 6.0}, "list_of_orders": [{"order": "spins opposed in none of the Co–Co pairs at 2.82 Å, none at 5.63 Å and all at 8.13 Å", "energy_meV_per_magnetic_atom": 0.0}, {"order": "parallel spins", "energy_meV_per_magnetic_atom": 0}, {"order": "spins opposed in 1/3 of the Co–Co pairs at 2.82 Å, all at 5.63 Å and none at 8.13 Å", "energy_meV_per_magnetic_atom": 0.3}, {"order": "spins opposed in 1/3 of the Co–Co pairs at 2.82 Å, all at 5.63 Å and all at 8.13 Å", "energy_meV_per_magnetic_atom": 0.3}, {"order": "spins opposed in all of the Co–Co pairs at 2.82 Å, all at 5.63 Å and none at 8.13 Å", "energy_meV_per_magnetic_atom": 8.2}]}, "ground_state": {"method": "r²SCAN+U", "program": "dft", "energy_above_hull_meV_per_atom": 0}, "notes_on_the_results": {"notes": ["By their coarse meshes of k-points, the list's energies can be several meV off.", "The magnetic order is undecided, since the lowest states are too close to rank with confidence. One of them has opposed spins and no net moment, and the values are for another.", "This is the lowest state found from ten collinear starts. The list's distances and energies, per Co, are from rougher runs with fewer k-points, on the structure relaxed from parallel spins. With the full k-points, and relaxed only where that promised a gain, the best other state lies within 0.1 meV per Co of it. In the rougher runs, an opposed order at +0.3 meV per Co has a gap in r²SCAN+U that is 0.23 eV wider than parallel spins'. The list leaves out further states, from +1.5 up.", "The electrons with a U may settle in several states, and this is the lowest that a search found in this cell. A run that starts from free atoms' orbitals, with high parallel spins, ends instead in another insulating state. Before DFT's relaxation, which may have begun from a structure that a learned potential had relaxed, that lies 109 meV per atom above the lowest state that a search of the orbitals finds."]}}